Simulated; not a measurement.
{"formula": "BiMgMnO6", "space_group": "P-1", "property": "infrared spectrum", "method": {"name": "r²SCAN+U (U = 1.7 eV on Mn), from the harmonic vibrations at Γ and the Born charges, with those charges from Berry phases, and with the electronic permittivity in HSE06", "program": "dft", "known_error": "In our tests of r²SCAN on 200 measured infrared and Raman lines of 41 crystals, half of the frequencies were within 1.6% and nine in ten within 7%, soft ones worst, but no intensity was compared with a measurement; none of those tests was on a magnet or was in r²SCAN+U."}, "notes": ["By symmetry, the optical modes are 51Ag, seen in Raman spectra alone; and 54Au, seen in infrared spectra alone.", "Only a few kinds of bond are examined in naming a mode's motion, so it may also stretch others.", "The lines are at their harmonic, transverse frequencies. Stability away from Γ wasn't calculated. Intensities are areas, averaged over directions and for a mole of the formula as it's written. A relative one has the largest as 100, and is null where symmetry forbids the line. Only the main shares of the kinetic energy are given.", "The values leave out spin–orbit coupling.", "The remaining notes are on the crystal's structure and ground state.", "r²SCAN can choose the wrong magnetic order, or give one to a crystal that really has none."], "caution": "The crystal's structure or ground state is in some doubt; see the notes after the results.", "values": {"infrared_active_lines": 54, "strongest_line_cm-1": 518, "its_intensity_km_per_mol": 1255, "total_intensity_km_per_mol": 8994, "highest_polar_longitudinal_frequency_cm-1": 673, "lines": [{"frequency_cm-1": 58, "symmetry": "Ag", "relative_intensity": null, "raman_active": true, "kinetic_energy": "Bi 84%"}, {"frequency_cm-1": 69, "symmetry": "Au", "relative_intensity": 3, "raman_active": false, "kinetic_energy": "Bi 84%"}, {"frequency_cm-1": 78, "symmetry": "Ag", "relative_intensity": null, "raman_active": true, "kinetic_energy": "Bi 85%"}, {"frequency_cm-1": 87, "symmetry": "Ag", "relative_intensity": null, "raman_active": true, "kinetic_energy": "Bi 73%, O 17%"}, {"frequency_cm-1": 88, "symmetry": "Au", "relative_intensity": 4, "raman_active": false, "kinetic_energy": "Bi 72%"}, {"frequency_cm-1": 90, "symmetry": "Ag", "relative_intensity": null, "raman_active": true, "kinetic_energy": "Bi 80%"}, {"frequency_cm-1": 93, "symmetry": "Ag", "relative_intensity": null, "raman_active": true, "kinetic_energy": "Bi 74%"}, {"frequency_cm-1": 105, "symmetry": "Au", "relative_intensity": 42, "raman_active": false, "kinetic_energy": "O 44%, Bi 21%, Mn 18%"}, {"frequency_cm-1": 121, "symmetry": "Au", "relative_intensity": 0, "raman_active": false, "kinetic_energy": "O 39%, Mn 29%, Bi 29%"}, {"frequency_cm-1": 122, "symmetry": "Ag", "relative_intensity": null, "raman_active": true, "kinetic_energy": "Bi 81%"}, {"frequency_cm-1": 129, "symmetry": "Au", "relative_intensity": 2, "raman_active": false, "kinetic_energy": "Bi 58%, Mg 23%"}, {"frequency_cm-1": 142, "symmetry": "Au", "relative_intensity": 5, "raman_active": false, "kinetic_energy": "Mg 45%, O 30%, Bi 17%"}, {"frequency_cm-1": 147, "symmetry": "Ag", "relative_intensity": null, "raman_active": true, "kinetic_energy": "O 49%, Mn 47%"}, {"frequency_cm-1": 149, "symmetry": "Au", "relative_intensity": 3, "raman_active": false, "kinetic_energy": "Mg 42%, O 40%, Mn 16%"}, {"frequency_cm-1": 161, "symmetry": "Ag", "relative_intensity": null, "raman_active": true, "kinetic_energy": "O 52%, Mn 43%"}, {"frequency_cm-1": 171, "symmetry": "Au", "relative_intensity": 1, "raman_active": false, "kinetic_energy": "Mg 48%, O 44%"}, {"frequency_cm-1": 177, "symmetry": "Ag", "relative_intensity": null, "raman_active": true, "kinetic_energy": "Mg 49%, O 35%"}, {"frequency_cm-1": 192, "symmetry": "Au", "relative_intensity": 3, "raman_active": false, "kinetic_energy": "O 42%, Mg 39%"}, {"frequency_cm-1": 196, "symmetry": "Au", "relative_intensity": 3, "raman_active": false, "kinetic_energy": "O 75%"}, {"frequency_cm-1": 197, "symmetry": "Ag", "relative_intensity": null, "raman_active": true, "kinetic_energy": "O 50%, Mg 47%"}, {"frequency_cm-1": 205, "symmetry": "Ag", "relative_intensity": null, "raman_active": true, "kinetic_energy": "O 87%"}, {"frequency_cm-1": 208, "symmetry": "Au", "relative_intensity": 13, "raman_active": false, "kinetic_energy": "O 52%, Mg 31%"}, {"frequency_cm-1": 212, "symmetry": "Au", "relative_intensity": 4, "raman_active": false, "kinetic_energy": "O 57%, Mg 27%"}, {"frequency_cm-1": 229, "symmetry": "Au", "relative_intensity": 64, "raman_active": false, "kinetic_energy": "O 54%, Mg 24%, Bi 16%"}, {"frequency_cm-1": 230, "symmetry": "Ag", "relative_intensity": null, "raman_active": true, "kinetic_energy": "O 88%"}, {"frequency_cm-1": 234, "symmetry": "Au", "relative_intensity": 2, "raman_active": false, "kinetic_energy": "O 48%, Mn 29%, Mg 17%"}, {"frequency_cm-1": 240, "symmetry": "Au", "relative_intensity": 1, "raman_active": false, "kinetic_energy": "O 55%, Mg 18%"}, {"frequency_cm-1": 244, "symmetry": "Ag", "relative_intensity": null, "raman_active": true, "kinetic_energy": "O 68%, Mn 23%"}, {"frequency_cm-1": 245, "symmetry": "Ag", "relative_intensity": null, "raman_active": true, "kinetic_energy": "O 65%"}, {"frequency_cm-1": 254, "symmetry": "Au", "relative_intensity": 1, "raman_active": false, "kinetic_energy": "O 55%, Mg 39%"}, {"frequency_cm-1": 256, "symmetry": "Au", "relative_intensity": 7, "raman_active": false, "kinetic_energy": "O 57%, Mg 29%"}, {"frequency_cm-1": 259, "symmetry": "Ag", "relative_intensity": null, "raman_active": true, "kinetic_energy": "O 52%, Mn 20%, Mg 20%"}, {"frequency_cm-1": 263, "symmetry": "Ag", "relative_intensity": null, "raman_active": true, "kinetic_energy": "O 55%, Mn 26%"}, {"frequency_cm-1": 267, "symmetry": "Au", "relative_intensity": 4, "raman_active": false, "kinetic_energy": "O 68%, Mn 22%"}, {"frequency_cm-1": 273, "symmetry": "Ag", "relative_intensity": null, "raman_active": true, "kinetic_energy": "O 67%, Mn 26%"}, {"frequency_cm-1": 284, "symmetry": "Au", "relative_intensity": 15, "raman_active": false, "kinetic_energy": "O 62%, Mg 21%"}, {"frequency_cm-1": 294, "symmetry": "Ag", "relative_intensity": null, "raman_active": true, "kinetic_energy": "O 59%, Mn 21%, Bi 20%"}, {"frequency_cm-1": 297, "symmetry": "Ag", "relative_intensity": null, "raman_active": true, "kinetic_energy": "O 68%, Mn 24%"}, {"frequency_cm-1": 297, "symmetry": "Au", "relative_intensity": 11, "raman_active": false, "kinetic_energy": "O 60%, Mg 19%, Mn 19%"}, {"frequency_cm-1": 299, "symmetry": "Ag", "relative_intensity": null, "raman_active": true, "kinetic_energy": "O 80%"}, {"frequency_cm-1": 301, "symmetry": "Au", "relative_intensity": 27, "raman_active": false, "kinetic_energy": "O 45%, Mg 31%, Mn 20%"}, {"frequency_cm-1": 319, "symmetry": "Au", "relative_intensity": 0, "raman_active": false, "kinetic_energy": "Mg 51%, O 45%"}, {"frequency_cm-1": 320, "symmetry": "Au", "relative_intensity": 0, "raman_active": false, "kinetic_energy": "Mg 54%, O 38%"}, {"frequency_cm-1": 321, "symmetry": "Ag", "relative_intensity": null, "raman_active": true, "kinetic_energy": "O 75%, Mn 16%"}, {"frequency_cm-1": 323, "symmetry": "Au", "relative_intensity": 15, "raman_active": false, "kinetic_energy": "Mg 39%, O 39%"}, {"frequency_cm-1": 330, "symmetry": "Au", "relative_intensity": 3, "raman_active": false, "kinetic_energy": "O 68%, Mn 16%, Mg 16%"}, {"frequency_cm-1": 332, "symmetry": "Au", "relative_intensity": 23, "raman_active": false, "kinetic_energy": "Mg 55%, O 40%"}, {"frequency_cm-1": 338, "symmetry": "Ag", "relative_intensity": null, "raman_active": true, "kinetic_energy": "O 45%, Mg 43%"}, {"frequency_cm-1": 343, "symmetry": "Ag", "relative_intensity": null, "raman_active": true, "kinetic_energy": "Mg 49%, O 42%"}, {"frequency_cm-1": 346, "symmetry": "Au", "relative_intensity": 34, "raman_active": false, "kinetic_energy": "Mg 54%, O 31%"}, {"frequency_cm-1": 353, "symmetry": "Au", "relative_intensity": 2, "raman_active": false, "kinetic_energy": "O 41%, Mn 34%, Mg 23%"}, {"frequency_cm-1": 355, "symmetry": "Au", "relative_intensity": 0, "raman_active": false, "kinetic_energy": "O 41%, Mg 39%, Mn 18%"}, {"frequency_cm-1": 356, "symmetry": "Ag", "relative_intensity": null, "raman_active": true, "kinetic_energy": "O 63%, Mn 36%"}, {"frequency_cm-1": 362, "symmetry": "Ag", "relative_intensity": null, "raman_active": true, "kinetic_energy": "O 60%, Mn 28%"}, {"frequency_cm-1": 370, "symmetry": "Ag", "relative_intensity": null, "raman_active": true, "kinetic_energy": "O 98%"}, {"frequency_cm-1": 376, "symmetry": "Au", "relative_intensity": 0, "raman_active": false, "kinetic_energy": "O 61%, Mn 19%, Mg 16%"}, {"frequency_cm-1": 387, "symmetry": "Ag", "relative_intensity": null, "raman_active": true, "kinetic_energy": "O 82%"}, {"frequency_cm-1": 417, "symmetry": "Au", "relative_intensity": 35, "raman_active": false, "kinetic_energy": "O 85%"}, {"frequency_cm-1": 421, "symmetry": "Au", "relative_intensity": 5, "raman_active": false, "kinetic_energy": "O 80%, Mn 18%", "motion": "stretches Mn–O"}, {"frequency_cm-1": 423, "symmetry": "Au", "relative_intensity": 63, "raman_active": false, "kinetic_energy": "O 87%"}, {"frequency_cm-1": 432, "symmetry": "Ag", "relative_intensity": null, "raman_active": true, "kinetic_energy": "O 92%"}, {"frequency_cm-1": 438, "symmetry": "Ag", "relative_intensity": null, "raman_active": true, "kinetic_energy": "O 92%", "motion": "stretches Mn–O"}, {"frequency_cm-1": 441, "symmetry": "Au", "relative_intensity": 48, "raman_active": false, "kinetic_energy": "O 79%, Mn 18%", "motion": "stretches Mn–O"}, {"frequency_cm-1": 441, "symmetry": "Ag", "relative_intensity": null, "raman_active": true, "kinetic_energy": "O 91%", "motion": "stretches Mn–O"}, {"frequency_cm-1": 449, "symmetry": "Ag", "relative_intensity": null, "raman_active": true, "kinetic_energy": "O 88%", "motion": "stretches Mn–O"}, {"frequency_cm-1": 451, "symmetry": "Au", "relative_intensity": 5, "raman_active": false, "kinetic_energy": "O 92%", "motion": "stretches Mn–O"}, {"frequency_cm-1": 458, "symmetry": "Ag", "relative_intensity": null, "raman_active": true, "kinetic_energy": "O 90%"}, {"frequency_cm-1": 459, "symmetry": "Au", "relative_intensity": 26, "raman_active": false, "kinetic_energy": "O 76%, Mn 21%", "motion": "stretches Mn–O"}, {"frequency_cm-1": 461, "symmetry": "Ag", "relative_intensity": null, "raman_active": true, "kinetic_energy": "O 86%"}, {"frequency_cm-1": 477, "symmetry": "Ag", "relative_intensity": null, "raman_active": true, "kinetic_energy": "O 96%"}, {"frequency_cm-1": 480, "symmetry": "Au", "relative_intensity": 0, "raman_active": false, "kinetic_energy": "O 96%"}, {"frequency_cm-1": 485, "symmetry": "Ag", "relative_intensity": null, "raman_active": true, "kinetic_energy": "O 96%"}, {"frequency_cm-1": 486, "symmetry": "Au", "relative_intensity": 4, "raman_active": false, "kinetic_energy": "O 98%"}, {"frequency_cm-1": 493, "symmetry": "Ag", "relative_intensity": null, "raman_active": true, "kinetic_energy": "O 99%"}, {"frequency_cm-1": 494, "symmetry": "Au", "relative_intensity": 2, "raman_active": false, "kinetic_energy": "O 95%"}, {"frequency_cm-1": 499, "symmetry": "Au", "relative_intensity": 4, "raman_active": false, "kinetic_energy": "O 96%"}, {"frequency_cm-1": 506, "symmetry": "Ag", "relative_intensity": null, "raman_active": true, "kinetic_energy": "O 97%"}, {"frequency_cm-1": 514, "symmetry": "Au", "relative_intensity": 15, "raman_active": false, "kinetic_energy": "O 90%"}, {"frequency_cm-1": 514, "symmetry": "Ag", "relative_intensity": null, "raman_active": true, "kinetic_energy": "O 96%"}, {"frequency_cm-1": 518, "symmetry": "Au", "relative_intensity": 100, "raman_active": false, "kinetic_energy": "O 83%, Mn 16%", "motion": "stretches Mn–O"}, {"frequency_cm-1": 520, "symmetry": "Ag", "relative_intensity": null, "raman_active": true, "kinetic_energy": "O 95%"}, {"frequency_cm-1": 527, "symmetry": "Ag", "relative_intensity": null, "raman_active": true, "kinetic_energy": "O 80%, Mn 19%", "motion": "stretches Mn–O"}, {"frequency_cm-1": 536, "symmetry": "Au", "relative_intensity": 2, "raman_active": false, "kinetic_energy": "O 97%"}, {"frequency_cm-1": 545, "symmetry": "Au", "relative_intensity": 0, "raman_active": false, "kinetic_energy": "O 90%"}, {"frequency_cm-1": 548, "symmetry": "Ag", "relative_intensity": null, "raman_active": true, "kinetic_energy": "O 88%", "motion": "stretches Mn–O"}, {"frequency_cm-1": 553, "symmetry": "Ag", "relative_intensity": null, "raman_active": true, "kinetic_energy": "O 97%"}, {"frequency_cm-1": 558, "symmetry": "Au", "relative_intensity": 21, "raman_active": false, "kinetic_energy": "O 90%"}, {"frequency_cm-1": 564, "symmetry": "Ag", "relative_intensity": null, "raman_active": true, "kinetic_energy": "O 94%"}, {"frequency_cm-1": 569, "symmetry": "Au", "relative_intensity": 8, "raman_active": false, "kinetic_energy": "O 91%", "motion": "stretches Mn–O"}, {"frequency_cm-1": 571, "symmetry": "Au", "relative_intensity": 8, "raman_active": false, "kinetic_energy": "O 92%"}, {"frequency_cm-1": 577, "symmetry": "Ag", "relative_intensity": null, "raman_active": true, "kinetic_energy": "O 82%, Mn 16%", "motion": "stretches Mn–O"}, {"frequency_cm-1": 581, "symmetry": "Au", "relative_intensity": 49, "raman_active": false, "kinetic_energy": "O 79%, Mn 19%", "motion": "stretches Mn–O"}, {"frequency_cm-1": 589, "symmetry": "Ag", "relative_intensity": null, "raman_active": true, "kinetic_energy": "O 82%, Mn 15%"}, {"frequency_cm-1": 595, "symmetry": "Au", "relative_intensity": 16, "raman_active": false, "kinetic_energy": "O 93%", "motion": "stretches Mn–O"}, {"frequency_cm-1": 608, "symmetry": "Ag", "relative_intensity": null, "raman_active": true, "kinetic_energy": "O 91%"}, {"frequency_cm-1": 612, "symmetry": "Ag", "relative_intensity": null, "raman_active": true, "kinetic_energy": "O 89%"}, {"frequency_cm-1": 614, "symmetry": "Au", "relative_intensity": 1, "raman_active": false, "kinetic_energy": "O 97%"}, {"frequency_cm-1": 630, "symmetry": "Au", "relative_intensity": 4, "raman_active": false, "kinetic_energy": "O 80%, Mn 18%", "motion": "stretches Mn–O"}, {"frequency_cm-1": 636, "symmetry": "Ag", "relative_intensity": null, "raman_active": true, "kinetic_energy": "O 82%, Mn 16%", "motion": "stretches Mn–O"}, {"frequency_cm-1": 639, "symmetry": "Ag", "relative_intensity": null, "raman_active": true, "kinetic_energy": "O 95%", "motion": "stretches Mn–O"}, {"frequency_cm-1": 641, "symmetry": "Au", "relative_intensity": 0, "raman_active": false, "kinetic_energy": "O 95%"}, {"frequency_cm-1": 643, "symmetry": "Au", "relative_intensity": 2, "raman_active": false, "kinetic_energy": "O 94%"}, {"frequency_cm-1": 651, "symmetry": "Ag", "relative_intensity": null, "raman_active": true, "kinetic_energy": "O 90%", "motion": "stretches Mn–O"}, {"frequency_cm-1": 660, "symmetry": "Ag", "relative_intensity": null, "raman_active": true, "kinetic_energy": "O 99%", "motion": "stretches Mn–O"}, {"frequency_cm-1": 661, "symmetry": "Au", "relative_intensity": 1, "raman_active": false, "kinetic_energy": "O 98%", "motion": "stretches Mn–O"}]}, "structure": {"cell": {"a": 5.194, "b": 9.063, "c": 9.821, "alpha": 65.13, "beta": 75.72, "gamma": 89.09}, "sites": [["Bi", "2i", 0.1127, 0.4565, 0.7543], ["Bi", "2i", 0.3759, 0.0381, 0.2532], ["Mg", "1a", 0, 0, 0], ["Mg", "1e", 0.5, 0.5, 0], ["Mg", "2i", 0.251, 0.2502, 0.5015], ["Mn", "2i", 0.1382, 0.789, 0.7493], ["Mn", "2i", 0.3726, 0.7112, 0.2508], ["O", "2i", 0.0139, 0.6978, 0.6369], ["O", "2i", 0.0151, 0.6535, 0.37], ["O", "2i", 0.0363, 0.9998, 0.6207], ["O", "2i", 0.2143, 0.8918, 0.8646], ["O", "2i", 0.2275, 0.5831, 0.8687], ["O", "2i", 0.23, 0.2674, 0.1237], ["O", "2i", 0.267, 0.235, 0.8789], ["O", "2i", 0.2785, 0.9163, 0.1303], ["O", "2i", 0.2907, 0.6129, 0.1307], ["O", "2i", 0.4685, 0.8004, 0.3724], ["O", "2i", 0.4735, 0.5026, 0.3807], ["O", "2i", 0.4894, 0.8458, 0.6296]], "relaxed_in": "r²SCAN", "starting_structure": "a calculated one from the Alexandria database"}, "ground_state": {"method": "r²SCAN", "program": "dft", "energy_above_hull_meV_per_atom": 193, "magnetic_order": "ferrimagnetic"}, "notes_on_the_results": {"notes": ["For one entry of the Born tensor of the site Mn1, r²SCAN+U, on its own structure, gives −5.38 e and HSE06 gives −8.84 e. So large a difference is rare in our runs, and either calculation's Born charges may be far off, as may any figure that rests on them.", "In r²SCAN the gap is under 0.3 eV, so the crystal was relaxed again in r²SCAN+U, with a U of 1.7 eV on Mn. These results are for that crystal, and the structure that is given is the one from which it began. The new cell is 0.3% larger, and its gap on the k-mesh is 0.46 eV. In our tests HSE06's electronic permittivity was 5% below the measured one in MnO, and 7 to 25% below PBEsol+U's in four oxides.", "The Born charges, as means over directions and each element's atoms, are 5.27 for Bi, 2.37 for Mg, 3.79 for Mn and −1.90 for O. A line's dipole needn't follow from the mean Born charges, since their principal values run from 3.88 to 6.39 for Bi, from 1.41 to 4.17 for Mg, from −0.40 to 5.76 for Mn and from −3.87 to 2.44 for O.", "The remaining notes are on the crystal's structure and ground state.", "The crystal's relaxation began in space group P-31c with 18 atoms in the primitive cell, and didn't keep that symmetry.", "Against the structure on which the magnetic orders were first compared, the lowest one's relaxation strains the crystal by up to 3.4% and shifts atoms by up to 0.14 Å.", "The ground state's band edges weren't searched for again with spin–orbit coupling, so its gap with that may be too wide.", "Without a U, the gap in r²SCAN of a compound with moments on an open d shell can be several times too narrow."]}, "run_times": {"this_property": ["r²SCAN+U single point, 8 runs (36 atoms, spin-polarised): from 12 s (36 k-points) to 1.7 min (112 k-points) on 16 vCPUs, summing to 6.5 min.", "r²SCAN+U search for the lowest filling of the orbitals (36 atoms, 12 k-points, spin-polarised, light settings): 10 s on 16 vCPUs (AMD EPYC).", "r²SCAN+U relaxation (36 atoms, 54 k-points, spin-polarised, 10 steps): 54 s on 16 vCPUs (AMD EPYC).", "r²SCAN+U single point with band energies, 3 runs (36 atoms, 112 k-points, spin-polarised): from 98 s (bands at 15 k-points) to 2.2 min (bands at 52 k-points) on 16 vCPUs (Intel Xeon), summing to 5.7 min.", "r²SCAN+U finite-difference Γ-point phonons with their ground state (36 atoms, 112 k-points, spin-polarised): 73 min on 16 vCPUs (AMD EPYC).", "r²SCAN+U single point with Berry-phase polarisation, 109 runs (36 atoms, 112 k-points, spin-polarised): 53 s to 6.6 min each on 16 vCPUs, summing to 4.4 h.", "HSE06 single point (36 atoms, 24 k-points, spin-polarised): 28 min on 16 vCPUs (Intel Xeon).", "HSE06 DFPT permittivity and Born charges with their ground state (36 atoms, 24 k-points, further k-points of its own for the field's response, spin-polarised): 50 min on 32 vCPUs (Intel Xeon).", "Together these used 128 vCPU-hours."]}}